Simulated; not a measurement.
{"formula": "Gd5Si3", "space_group": "P6_3/mcm", "property": "a structure, formation energy and energy above competing phases from up to four learned potentials", "method": {"name": "a look by learned potentials, starting from the crystal as relaxed in r²SCAN", "program": "UPET 0.3.1; MACE 0.3.16; ASE 3.30", "run_in": "the learned potential PET-OMATPES", "as_run": ["Learned potentials relaxed the crystal again, with its symmetry kept, so the structure and all values here come from their relaxations and not from DFT's. They give no moments and no gap. This is PET-OMATPES's structure."], "in_general": "Up to four learned potentials, and not DFT, relax the crystal, its elements and its likeliest competing phases: PET-MAD 1.6 and PET-OMATPES, which learned r²SCAN, and PET-OMat and MACE-MPA-0, which learned PBE. The first that suits it gives the values. None has dispersion or tells magnetic orders apart. For nine in ten dense, nonmagnetic crystals, volume was within 1% of r²SCAN's, and energy above competing phases within 25 meV per atom. ASE relaxes each structure, and our own scripts compare their energies. A gas is taken as a solid, with a fixed correction to r²SCAN's gas in the potentials that learned that functional."}, "notes": ["potential | learned from | space group | volume (Å³ per atom) | formation energy (eV per atom) | height above the lowest mixture (meV per atom) | height above the formula's lowest other listed structure (meV per atom)", "PET-MAD is left out, since it didn't learn Gd soundly.", "Fixed settings of the potentials' relaxations of a crystal and its competing phases, unless a run says otherwise: BFGS moves the atoms and the cell together, in steps of up to 0.15 Å, until the forces are under 0.003 eV/Å or ten energies in a row lie within 0.04 meV per atom. It stops after 300 steps, or fewer in a cell of over 20 atoms, and has then settled only if its energy moved by under 2 meV per atom in the last fifth of those steps."], "values": {"volume_in_a_learned_potential_at_its_own_relaxed_structure_in_Å³_per_atom": 25.33, "formation_energy_in_a_learned_potential_at_its_own_relaxed_structures_in_eV_per_atom": -0.719, "energy_above_competing_phases_in_a_learned_potential_at_its_own_relaxed_structures_in_meV_per_atom": 20}, "structure": {"cell": {"a": 8.615, "c": 6.364}, "sites": [["Gd", "4d", "1/3", "2/3", 0], ["Gd", "6g", 0.2614, 0, 0.25], ["Si", "6g", 0.6162, 0, 0.25]], "relaxed_in": "r²SCAN", "starting_structure": "a measured one from the Crystallography Open Database"}, "notes_on_the_results": {"notes": ["Learned potentials relaxed the crystal again, with its symmetry kept, so the structure and all values here come from their relaxations and not from DFT's. They give no moments and no gap. This is PET-OMATPES's structure.", "Relaxed Gd₅Si₃: space group P6_3/mcm, 16 atoms in the primitive cell, 25.33 Å³ per atom, 7.13 g/cm³", "{\"group\": \"P6_3/mcm\", \"cell\": {\"a\": 8.582, \"c\": 6.353}, \"sites\": [[\"Gd\", \"4d\", \"1/3\", \"2/3\", 0], [\"Gd\", \"6g\", 0.2511, 0, 0.25], [\"Si\", \"6g\", 0.6112, 0, 0.25]]}", "Neighbours: Gd1 has 6 Si at 3.09 Å and 8 Gd (2 at 3.18 and 6 at 3.64 Å). Gd2 has 5 Si (2 at 2.93, 1 at 3.09 and 2 at 3.39 Å) and 10 Gd (4 at 3.64, 2 at 3.73 and 4 at 3.84 Å). Si has 9 Gd (2 at 2.93, 5 at 3.09 and 2 at 3.39 Å). The shortest Si–Si distance is 3.71 Å.", "PET-OMATPES | r²SCAN | P6_3/mcm | 25.33 | −0.719 | −3 | 20", "PET-OMat | PBE | P6_3/mcm | 25.22 | −0.669 | −26 | −11", "MACE-MPA-0 | PBE | P6_3/mcm | 25.37 | −0.659 | −12 | −3", "Each potential's energies are on its own scale. It relaxed the elements too, and the listed phases that were likeliest to compete: 3 compounds of other formulas and one other structure of this formula. In PET-OMATPES the energy above these competing phases is 20 meV per atom, which is the height above the lowest other listed structure.", "In each potential, the lowest mixture is 94% Gd₃Si₂ (structure by analogy, space group P4/mbm) and 6% elemental Gd (space group P6_3/mmc), by atoms. In each potential, the formula's lowest other listed structure is Gd₅Si₃ (structure by analogy, space group I4/mcm).", "Relaxing the crystal took 10 steps in PET-OMATPES (from PET-OMat's result), 12 steps in PET-OMat and 12 steps in MACE-MPA-0."]}, "run_times": {"this_calculation": ["The learned potentials MACE-MPA-0, PET-OMat and PET-OMATPES, relaxation in each, 8 runs: from 18 s (16 atoms) to 32 s (36 atoms) on 4 vCPUs, summing to 3.1 min.", "The learned potentials MACE-MPA-0, PET-MAD, PET-OMat and PET-OMATPES, relaxation in each (2 atoms): 22 s on 4 vCPUs (AMD EPYC).", "Together these used 14 vCPU-minutes."]}}